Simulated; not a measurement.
{"formula": "LaNiZnGe2", "space_group": "P4/nmm", "property": "relaxed structure and formation energy", "method": {"name": "r²SCAN", "program": "dft", "known_error": "On alloys and other crystals with few anions or none in our tests, it missed measured formation enthalpies by 0.05 eV per atom and volumes by 1.5% on average. Its competing phases and elements may have used any of our builds. Put on one zero, their energies agreed within 0.13 meV per atom in nine of ten, but about one magnetic run in fifty ended in another state."}, "notes": ["A learned potential took the relaxation's first steps, and DFT finished it. No distortion of lower symmetry was looked for, except any that an order of spins or orbitals brings, so the crystal may be unstable against one.", "The hull is built from a list of measured and predicted phases of these elements, in the same method. Most of those were relaxed by a learned potential and then loosely by DFT, which in a few left the potential's cell as it was.", "In our tests the cohesive energies of 22 transition metals missed by 0.4 eV per atom on average, and a compound carries its elements' errors in proportion.", "The states at the Fermi level are averaged over about 0.1 eV.", "A label such as Ge1 counts that element's sites, in the structure's order.", "Our list of phases has no other structure of this formula, so none was compared."], "structure": {"origin_choice": 2, "cell": {"a": 4.253, "c": 10.057}, "sites": [["La", "2c", 0.25, 0.25, 0.2635], ["Ni", "2c", 0.25, 0.25, 0.6125], ["Zn", "2a", 0.75, 0.25, 0], ["Ge", "2b", 0.75, 0.25, 0.5], ["Ge", "2c", 0.25, 0.25, 0.8492]], "relaxed_in": "r²SCAN", "before_relaxation": {"source": "a guess, made by putting other elements into another crystal's structure, and relaxing or resizing it with learned potentials", "space_group": "P4/nmm", "origin_choice": 2, "cell": {"a": 4.236, "c": 10.127}, "sites": [["La", "2c", 0.25, 0.25, 0.2635], ["Ni", "2c", 0.25, 0.25, 0.6141], ["Zn", "2a", 0.75, 0.25, 0], ["Ge", "2b", 0.75, 0.25, 0.5], ["Ge", "2c", 0.25, 0.25, 0.8488]]}}, "values": {"formation_energy_eV_per_atom": -0.695, "energy_above_hull_meV_per_atom": 0, "cohesive_energy_eV_per_atom": 4.26, "band_gap_eV": 0.0, "states_at_fermi_level_per_eV_per_atom": 0.36, "unenhanced_sommerfeld_coefficient_mJ_per_K2_per_mol_of_atoms": 0.85, "density_g_per_cm3": 7.45, "volume_Å3_per_atom": 18.19, "magnetic_order": "none", "dimensions_of_bonding": 3, "is_polar": false, "nearest_neighbours_Å": {"Ni–Ge": 2.38, "Zn–Ge": 2.61, "La–Ge": 3.19}, "neighbours": {"La": "8 Ge (4 at 3.19 and 4 at 3.21 Å), 4 Ni at 3.26 Å and 4 Zn at 3.40 Å", "Ni": "5 Ge (1 at 2.38 and 4 at 2.41 Å) and 4 La at 3.26 Å", "Zn": "4 Ge at 2.61 Å, 4 Zn at 3.01 Å and 4 La at 3.40 Å", "Ge1": "4 Ni at 2.41 Å, 4 Ge at 3.01 Å and 4 La at 3.19 Å", "Ge2": "1 Ni at 2.38 Å, 4 Zn at 2.61 Å and 4 La at 3.21 Å"}, "shortest_distances_of_other_pairs_Å": {"Ni–Ni": 3.76}, "lowest_mixture_of_other_formulas": [{"formula": "LaNiGe2", "space_group": "Cmcm", "share_of_atoms": 0.706, "formation_energy_eV_per_atom": -0.809, "structure_is_from": "the Materials Project"}, {"formula": "Ni2Zn11", "space_group": "I-43m", "share_of_atoms": 0.153, "formation_energy_eV_per_atom": -0.168, "structure_is_from": "the Materials Project"}, {"formula": "La2Zn6Ge3", "space_group": "P-62m", "share_of_atoms": 0.129, "formation_energy_eV_per_atom": -0.513, "structure_is_from": "the Materials Project"}, {"formula": "Ge", "share_of_atoms": 0.012}], "energy_above_that_mixture_meV_per_atom": -32}, "notes_on_the_results": {"notes": ["The formation energy is relative to double hcp La, ferromagnetic fcc Ni, hcp Zn and diamond Ge.", "The relaxed crystal is itself among the listed phases, one built by analogy with a form of LaNiCuGe₂.", "No lower state came from starting with parallel or opposed spins."]}, "run_times": {"relaxation_and_ground_state": ["The learned potential PET-OMat, first guess at the structure, which DFT may not use (10 atoms): 12 s on 4 vCPUs (AMD EPYC).", "r²SCAN single point, 8 runs (10 atoms): from 9 s (196 k-points, light settings) to 22 s (192 k-points, spin-polarised, light settings) on 4 vCPUs (AMD EPYC), summing to 2.2 min.", "r²SCAN single point, 4 runs (20 atoms, spin-polarised, light settings): from 7 s (98 k-points) to 14 s (96 k-points) on 16 vCPUs (AMD EPYC), summing to 42 s.", "r²SCAN relaxation (10 atoms, 200 k-points, 5 steps): 19 s on 4 vCPUs (AMD EPYC).", "r²SCAN single point with band energies (10 atoms, 256 k-points, bands at 126 k-points): 12 s on 16 vCPUs (AMD EPYC).", "Together these used 25 vCPU-minutes."]}}